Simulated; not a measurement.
{"formula": "Cu2Au", "space_group": "I4/mmm", "property": "plasma frequency and Fermi velocity", "method": {"name": "r²SCAN", "program": "The DFT code and BoltzTraP2 26.3.1", "known_error": "In our tests on 28 metals, its plasma frequencies missed the measured ones by 13% in the median and were mostly too high, most of all in the magnets Fe and FeSn, at 1.7 and 2.6 times the measured."}, "notes": ["BoltzTraP2 interpolated the bands from 444 irreducible k-points. The sums over the Fermi surface are at 300 K, without spin–orbit coupling. The plasma frequency is Drude's, unscreened. All electrons are taken to have one mean free path λ, which isn't calculated. Correlations that make electrons heavier are left out."], "structure": {"cell": {"a": 3.078, "c": 8.564}, "sites": [["Cu", "4e", 0, 0, 0.3217], ["Au", "2a", 0, 0, 0]], "relaxed_in": "r²SCAN", "starting_structure": "a calculated one from the Alexandria database"}, "values": {"plasma_frequency_eV": 8.32, "rms_fermi_velocity_1e5_m_per_s": 11.3, "resistivity_times_mean_free_path_1e-16_ohm_m2": 8.1, "lowest_plasma_frequency_eV": 8.13, "highest_plasma_frequency_eV": 8.69, "resistivity_times_mean_free_path_along_best_axis_1e-16_ohm_m2": 7.57, "resistivity_times_mean_free_path_along_worst_axis_1e-16_ohm_m2": 8.4}, "ground_state": {"method": "r²SCAN", "program": "dft", "energy_above_hull_meV_per_atom": 25, "magnetic_order": "none"}, "notes_on_the_results": {"notes": ["The plasma frequency is 8.13 eV in the ab plane and 8.69 along c, with a root mean square of 8.32. On their own k-mesh, these sums have 0.28 states per eV and atom at the Fermi level.", "The resistivity times λ is 8.40 × 10⁻¹⁶ Ω m² in the ab plane and 7.57 along c, with a harmonic mean of 8.10.", "The remaining notes are on the crystal's structure and ground state.", "Another structure of this formula, one from Alexandria in space group Cmcm, lies 18 meV per atom below the crystal."]}, "run_times": {"this_property": ["r²SCAN single point with band energies, 3 runs (3 atoms, 1,125 k-points): from 9 s (bands at 180 k-points) to 12 s (bands at 320 k-points) on 4 vCPUs (Intel Xeon), summing to 31 s.", "BoltzTraP2, band interpolation and Boltzmann transport, 2 runs (3 atoms, 3 bands): 7 s (444 irreducible k-points) and 9 s (180 irreducible k-points) on 4 vCPUs (Intel Xeon).", "Together these used 3.1 vCPU-minutes."]}}